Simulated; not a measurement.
{"formula": "MgAg5Au4", "space_group": "P-1", "property": "Mössbauer parameters", "of": {"nucleus": "197Au"}, "method": {"name": "r²SCAN", "program": "dft", "known_error": "Those of linear gold(I) were 11 to 38% too small, and those of square-planar gold(III) up to 1.9 mm/s off, most of all where the measured one is near zero."}, "notes": ["Spin–orbit coupling is left out, which can move the gradients at and beside Au. In our tests it moved some heavy elements' by next to nothing, and Bi's in Bi₂Se₃ by over half."], "structure": {"cell": {"a": 5.007, "b": 5.858, "c": 6.473, "alpha": 76.89, "beta": 74.97, "gamma": 73.66}, "sites": [["Mg", "1a", 0, 0, 0], ["Ag", "1c", 0, 0.5, 0], ["Ag", "2i", 0.2, 0.7985, 0.5996], ["Ag", "2i", 0.403, 0.5969, 0.2004], ["Au", "2i", 0.1938, 0.2959, 0.604], ["Au", "2i", 0.4031, 0.0989, 0.1972]], "relaxed_in": "r²SCAN", "starting_structure": "a calculated one from the Alexandria database"}, "values": {"sites": {"Au1": {"isomer_shift_mm_per_s": null, "quadrupole_splitting_mm_per_s": 0.62, "Vzz_1e21_V_per_m2": 5.71, "asymmetry": 0.4, "Vzz_axis": "at 22° to its shortest bond (to Mg)"}, "Au2": {"isomer_shift_mm_per_s": null, "quadrupole_splitting_mm_per_s": 0.75, "Vzz_1e21_V_per_m2": 7.03, "asymmetry": 0.23, "Vzz_axis": "at 90° to its shortest bond (to Au)"}}}, "ground_state": {"method": "r²SCAN", "program": "dft", "energy_above_hull_meV_per_atom": 25, "magnetic_order": "none"}, "notes_on_the_results": {"notes": ["The parameters are for atoms at rest. Velocities are for the γ ray of 77.3 keV. The splitting has the sign of eQVzz, for the ground level's tabulated quadrupole moment Q of +547 mb (Stone, IAEA, INDC(NDS)-0833, 2021). A site's number counts its element's sites in the structure's order.", "At Au1 the isomer shift comes out as +1.39 mm/s.", "At Au2 the isomer shift comes out as +1.50 mm/s.", "By Löwdin's projections in the DFT code, Au1's d orbitals hold 9.80 electrons, and dxy + dx²−y² − (dxz + dyz)/2 − dz² is 0.00, with z along the axis of Vzz; Au2's d orbitals hold 9.80 electrons, and dxy + dx²−y² − (dxz + dyz)/2 − dz² is 0.00, with z along the axis of Vzz. These counts move charge from anions to cations, so they compare only between sites with like neighbours, and to about 0.03 electron. A positive imbalance makes Vzz more positive, but uneven p orbitals, which aren't counted, often outweigh it.", "The isomer shift is against a source in Pt, from the density at the nucleus by a straight line that is fitted to the measured shifts of 12 sites. It misses those by nearly a fifth of their range, so the shift isn't given as a value."]}, "run_times": {"this_property": ["r²SCAN single point with electric field gradients (10 atoms, 2,288 k-points): 3.1 min on 16 vCPUs (Intel Xeon).", "r²SCAN single point with electric field gradients on a coarser k-mesh as a check (10 atoms, 1,170 k-points): 71 s on 16 vCPUs (Intel Xeon).", "r²SCAN single point (10 atoms, 560 k-points): 40 s on 16 vCPUs (AMD EPYC).", "Together these used 79 vCPU-minutes."]}}